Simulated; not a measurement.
{"formula": "Y2MnFe", "space_group": "R3m", "property": "optical response and colour of a metal", "method": {"name": "r²SCAN+rVV10", "program": "dft", "known_error": "In our tests on 21 metals, its reflectance near 633 nm missed the measured one by 4 percentage points in the median, but by 19 to 28 in copper, TiN and AuAl₂, and in an earlier test by 38 in VN."}, "notes": ["The spectrum is that of independent particles, without local fields or spin–orbit coupling. The free electrons' damping isn't calculated, but taken as 0.1 eV. The transitions between bands are smeared by 0.1 eV, and their lifetimes, which would smooth peaks and dips, are left out.", "A reflectance is a flat surface's at normal incidence, and the colour is that of its mirror reflection in daylight. They and ε are means over polarisations. The film is free-standing and has that mean ε, and the sunlight is AM1.5G. The sphere is far smaller than the wavelength, and a value for a range is a mean over photon energy.", "These are the figures of the magnetic order that is given, and can change much with that order. The plasma energy and colour can be far off if the moments are false.", "The lowest plasmon is taken as the first energy at which ε₁ rises through zero with an ε₂ under 2, or under 5 if that zero is sharp. The strongest peak of energy loss can lie far higher. Over 8 eV ε₁ often grazes zero, so the plasmon can be many eV wide, and another zero could have counted. Its energy hasn't been tested against measurement.", "The remaining notes are on the crystal's structure and ground state.", "r²SCAN puts the magnetic metals Cr, Fe and Co too low in energy beside many of their compounds, so one that has been made can seem unstable, most of all where that element is among its competing phases.", "r²SCAN+rVV10 can give a metal moments that are too large, or that the real one lacks, and can choose the wrong order."], "caution": "The crystal's structure or ground state is in some doubt; see the notes after the results.", "structure": {"cell": {"a": 3.887, "c": 21.746}, "sites": [["Y", "3a", 0, 0, 0], ["Y", "3a", 0, 0, 0.1892], ["Mn", "3a", 0, 0, 0.4258], ["Fe", "3a", 0, 0, 0.7654]], "relaxed_in": "r²SCAN+rVV10", "starting_structure": "a calculated one from the Alexandria database"}, "values": {"unscreened_plasma_energy_of_free_electrons_eV": 2.35, "least_unscreened_plasma_energy_over_polarisations_eV": 1.53, "polarisation_of_plasmon_and_onset": "across c", "lowest_plasmon_eV": 12.65, "interband_onset_eV": null, "reflectance_percent": {"450 nm": 47, "550 nm": 49, "633 nm": 51, "650 nm": 52}, "permittivity_at_633_nm": {"ε1": 0.01, "ε2": 16}, "interband_ε2": {"0.5 eV": 60, "0.75 eV": 30, "1 eV": 24, "1.25 eV": 24, "1.5 eV": 25, "2 eV": 15, "3 eV": 10, "5 eV": 6.1}, "colour_CIELAB": {"L*": 75, "a*": 1, "b*": 2, "C*": 2}, "sunlight_absorbed_by_an_opaque_piece_percent": 47, "daylight_through_a_10_nm_film_percent": 29, "width_of_hyperbolic_range_eV": 0.0, "absorption_of_a_small_sphere_in_water_um2_per_um3": {"400 to 700 nm": 19, "700 to 1350 nm": 5.8}, "mean_interband_ε2_from_800_to_2500_nm": 30}, "ground_state": {"method": "r²SCAN+rVV10", "program": "dft", "energy_above_hull_meV_per_atom": 219, "magnetic_order": "ferrimagnetic", "kind_of_order_is_decided_in_this_method": false}, "notes_on_the_results": {"notes": ["The free electrons' plasma energy is 2.35 eV (2.7 across c and 1.5 along c). The plasmon is given for light polarised across c, where the crystal conducts best. That polarisation's ε₁ first rises through zero at 0.93 eV, but with an ε₂ of 22 that is too damped to count as a plasmon. The lowest zero that is sharp, or has little loss, is the plasmon at 12.65 eV.", "For light polarised across c, the ε₂ of the transitions between bands is already over 1 at 0.3 eV, the lowest energy that is looked at, so no onset is given. A clear window, in which it stays under 1 just above the plasmon, is looked for only where the plasmon lies under 5 eV.", "At 633 nm, by axis, ε is 1.9 + 18i across c and −3.8 + 13i along c. Depending on the polarisation, it reflects 50% across c and 53% along c, a contrast of 3 points.", "The absorption of a small sphere of it in water has no strong, clear peak between 0.5 and 5 eV, but rises to 79 μm² per μm³ by 5 eV. The sphere's plasmon needs ε₁ near −3.5 and a small ε₂.", "From 4.38 eV to 5.18 eV, ε₁ is negative for one polarisation and positive for another, and that is the widest of several such stretches. But to count as hyperbolic it has to be larger in size than ε₂ in both, and no such range is 0.05 eV wide. Within that stretch it comes nearest at 4.72 eV, where ε is −3.2 + 6.7i across c and 1.5 + 5.9i along c.", "The remaining notes are on the crystal's structure and ground state.", "The magnetic order is undecided, since the lowest states are too close to rank with confidence."]}, "run_times": {"this_property": ["r²SCAN+rVV10 single point with independent-particle optics (4 atoms, 2,704 k-points, 1,352-point k-mesh for the optics, 75 bands, k·p interpolation between the k-points, spin-polarised): 71 s on 16 vCPUs (AMD EPYC)."]}}